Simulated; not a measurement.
{"title": "A matched pair for the selective deposition of HfO₂: HfCl₄, with no inhibitor, on Cu(111) and on SiO₂", "precursor": "HfCl₄ [hafnium tetrachloride]", "series": ["Selective deposition: HfCl₄ [hafnium tetrachloride], with no inhibitor, on two surfaces. The first is each member in turn, and the second is amorphous SiO₂ with 4.1 OH per nm²", "Selective deposition: each precursor, with no inhibitor, on two surfaces. The first is bare Cu(111), and the second is amorphous SiO₂ with 4.1 OH per nm²", "Selective deposition: HfCl₄ [hafnium tetrachloride], with no inhibitor, on two surfaces. The first is bare Cu(111), and the second is each member in turn"], "method": "Plane-wave PAW DFT, on periodic slabs. Learned potentials quenched any glass and proposed the poses and paths, and r²SCAN+rVV10 refined the lowest, so it gives the structures, bond lengths and charges. The other functionals' energies are single points on those structures, with hybrids only where the slab has a gap. A lower pose or path may exist, and only a few sorts of first reaction were searched.", "known_errors": "Such calculations failed our test of whether they predict a measured selectivity. A kinetic rule, which we fixed beforehand, turned their energies into a call of growth on one surface, on the other, or with no selectivity. It was right for 22 of 50 published cases (44%), where always saying “no selectivity” is right for 25. Of the 25 selective cases it got 6 and had 3 backwards, and it called 9 of the other 25 selective. Where all the functionals agreed it was right for 19 of 38. On 24 further cases it got 11, as does that same guess. This tests the slabs, the energies and that rule together, and says nothing of any one energy's accuracy. The simpler comparisons of rates that are given here weren't tested themselves, and neither they nor the methods' agreement should be read as a forecast of whether or where a film grows. Each surface is one small, ideal patch, which is taken to stay as it is. A rate is that of the most reactive site that was found, however scarce, so a face with few such sites can seem as reactive as one with many. Steps, grain boundaries, dirt, later reactions, the precursor's decomposition in the gas and the growth of nuclei are left out, so a ratio of first steps' rates isn't a film's selectivity. This method's transition states missed our check against measurements: r²SCAN+rVV10 put 18 of 19, mostly of small molecules on silicon and metals, lower against the gas than experiments do, and was off by 0.38 eV on average (76% of their mean size, or 3.7 decades in a rate at 250 °C), and rev-vdW-DF2 by 0.30 eV (59%). A second check judged r²SCAN+rVV10's mean errors by pass marks that we fixed beforehand. Its measurements are mostly of small molecules, and its desorptions mostly of weakly bound ones, near 200 K. The 55 free-energy barriers to desorption from metals were 22% off, mostly too high, which passes, but is no better than guessing one value for all (rev-vdW-DF2 was 30% off, mostly too low, and misses). Without Au and Ag r²SCAN+rVV10's error is 32%, which would miss. The 31 on bare oxides and graphite were 18% off, which passes (rev-vdW-DF2 was 29% off, and misses). The 20 prefactors of desorption were 1.5 decades off, mostly too high, which only just passes, but is no better than guessing one value for all. The 16 free-energy barriers to a first reaction on metals were 26% off, mostly too low, which misses (rev-vdW-DF2 was 26% off, mostly too low, and misses). The 14 free-energy barriers to a layer's decomposition on metals were 51% off, mostly too high, which misses, and is no better than guessing one value for all (rev-vdW-DF2 was 50% off, and misses). The worst was four times too high, in a perfect layer that left its fragments no free site, and 3 more layers gave no value. The 10 chances that a precursor reacts at a collision were 4.2 decades off, too high in 8, which misses, and is no better than guessing one value for all (rev-vdW-DF2 was 4.0 decades off, too high in 8, and misses). About half of those references are our estimates from the dose that saturates a face, whereas the calculation is for its best site. The 12 chances that H₂ or CH₄ reacts at a collision with a metal were 1.6 decades off, too high in 12, which passes (rev-vdW-DF2 was 1.0 decades off, too high in 10, and passes). The 43 full layers' densities were 27% off, which misses. On metals the outcome was right for 42 of 43 molecules that react on heating, and 18 of 27 that leave whole, which misses. Another 5 of its slowest cases hadn't ended. No rate was checked for a precursor of Mo, Ru or Hf, on a native oxide, or for any precursor on a layer. The SiO₂ slab isn't in its lowest form. The values here count from the slab as it was prepared, unless they say otherwise.", "definitions": "Energies are electronic ones, in eV, with no zero-point term. A binding energy, a top and a reaction energy count from the surface and the molecule apart, and are negative where they lie lower. A reaction's top is its highest saddle, or what stands in for one, and its products may lie higher still. Its barrier is that top above the whole molecule's bound state, as it's given. No barrier was searched between that state and the gas or a path's start, so the desorption barrier is taken as the binding's size. A reaction's values are those of the site where its path was followed, and its product may lie lower at another. A table of the fastest reaction's rates takes each method's own fastest at each temperature. A star marks what is bound to the surface, and ·H a molecule or ligand that has taken up a hydrogen.", "rates": {"about": "Rates are by transition-state theory, from each named method's energies on r²SCAN+rVV10's structures, with a value for each temperature. The spread is the range of the methods' logarithms. rev-vdW-DF2 and optB88-vdW are close kin, so their agreement shows little. Gases are ideal, with their translation, rigid rotation, symmetry number and spin. Calculated vibrations are r²SCAN+rVV10's harmonic ones, of the whole molecule and of the surface's light atoms that it engages. A small imaginary one counts as real, and any under 50 cm⁻¹ is raised to that. Every site is taken to cover 0.2 nm², to match the calculated one, to ignore its neighbours and to trap each molecule that strikes it while it's empty. Desorption follows from that by detailed balance. “At once” marks a constant over kT/h, about 10¹³ s⁻¹, where this theory fails and no spread is given. A reaction's rate is how fast an unreacted site is converted for good, if that were its only reaction. A product can fall back until its by-product leaves, or until a further step uses it up, which is assumed to take a second. Only the time that a site spends unreacted is counted, so a rate can exceed that step's. The rate includes the wait for a molecule, so it can't exceed the collisions, and methods that all reach that limit may still differ on the barrier. Tunnelling, other conformers and a weakly bound molecule's free gliding are left out, so the spread isn't the whole error. These are single steps on an ideal face, and not rates of growth.", "celsius": [150, 250, 350], "pressures_Pa": {"precursor": 10}}, "surfaces": {"Cu(111)": {"is": "bare Cu(111)", "work_function_eV": {"r²SCAN+rVV10": 4.93}}, "SiO₂": {"is": "amorphous SiO₂ with 4.1 OH per nm²", "note": "This is one patch of 1.5 nm² of one glass, whose sites differ from each other and from other patches'. It has strained small rings, and hollows about 5 Å deep.", "slab's_band_edges_from_the_vacuum_eV": {"r²SCAN+rVV10": {"highest_filled": -8.15, "lowest_empty": -1.93}, "HSE06-D3(BJ)": {"highest_filled": -9.09, "lowest_empty": -1.75}}}}, "precursor_on_the_clean_surfaces": {"Cu(111)": {"cell": "0.88 nm², 64 atoms before the gas, 4×4 k-points and 510 eV", "whole_molecule": {"held_by": "4 bonds between its Hf and the face's Cu and 3 bonds between its Cl and the face's Cu", "shortest_distances_Å": {"its Hf to the face's Cu": 2.51, "its Cl to the face's Cu": 2.43}, "its_most_stretched_bond": "Hf–Cl, by 8%", "bader_charge_of_the_bound_molecule_e": -0.3, "binding_energy_eV": {"r²SCAN+rVV10": -1.24, "rev-vdW-DF2": -0.72, "optB88-vdW": -0.78, "spread": "0.52 eV (42%)"}, "vibrations": "calculated", "desorption": {"log10_prefactor_per_second_at_250_C": 16.5, "log10_rate_constant_per_second": {"r²SCAN+rVV10": [3.0, 5.6, 7.4], "rev-vdW-DF2": [9.2, 10.6, 11.6], "optB88-vdW": [8.5, 10.1, 11.1], "spread": [6.2, 5.0, 4.2]}}}, "fastest_reaction_by_r²SCAN+rVV10_at_250_C": {"equation": "HfCl₄ → HfCl₃* + Cl*", "doubts": ["Some of these results are doubtful; see the notes after them."], "sort": "scission of its Hf–Cl bond", "lengths_at_its_top_Å": {"Hf–Cl, parting": 2.95}, "bader_charge_of_the_gas's_atoms_at_its_end_e": -0.21, "barrier_eV": {"r²SCAN+rVV10": 0.13, "rev-vdW-DF2": 0.08, "optB88-vdW": 0.08, "spread": "0.05 eV (38%)"}, "top_eV": {"r²SCAN+rVV10": -1.11, "rev-vdW-DF2": -0.64, "optB88-vdW": -0.7, "spread": "0.47 eV (42%)"}, "reaction_energy_eV": {"r²SCAN+rVV10": -1.19, "rev-vdW-DF2": -0.71, "optB88-vdW": -0.77, "spread": "0.48 eV (40%)"}, "vibrations": "calculated", "log10_prefactor_per_second_at_250_C": 12.8, "notes_on_the_results": {"doubts": ["By r²SCAN+rVV10 at 250 °C its product mostly falls back, so its rate rests on the assumed further step, and would be higher if that is quicker, as when its parts move apart on the metal or one of them desorbs."]}}, "log10_rate_of_the_fastest_reaction_per_site_per_second": {"r²SCAN+rVV10": [0.0, -1.4, -3.1], "rev-vdW-DF2": [-4.6, -6.1, -7.0], "optB88-vdW": [-3.9, -5.5, -6.5], "spread": [4.6, 4.7, 3.9]}}, "SiO₂": {"cell": "1.45 nm², 101 atoms before the gas, 1×1 k-points and 540 eV", "whole_molecule": {"held_by": "2 bonds between its Hf and the face's O and 2 hydrogen bonds between its Cl and the face's H", "shortest_distances_Å": {"its Hf to the face's O": 2.32, "its Cl to the face's H": 2.36}, "its_most_stretched_bond": "Hf–Cl, by 6%", "bader_charge_of_the_bound_molecule_e": -0.04, "binding_energy_eV": {"r²SCAN+rVV10": -1.32, "rev-vdW-DF2": -1.03, "optB88-vdW": -1.28, "HSE06-D3(BJ)": -1.36, "ωB97M-V": -1.44, "spread": "0.41 eV (31%)"}, "vibrations": "calculated", "desorption": {"log10_prefactor_per_second_at_250_C": 17.4, "log10_rate_constant_per_second": {"r²SCAN+rVV10": [3.0, 5.7, 7.6], "rev-vdW-DF2": [6.4, 8.5, 9.9], "optB88-vdW": [3.5, 6.2, 8.0], "HSE06-D3(BJ)": [2.5, 5.4, 7.3], "ωB97M-V": [1.6, 4.6, 6.7], "spread": [4.8, 3.9, 3.2]}}}, "fastest_reaction_by_r²SCAN+rVV10_at_250_C": {"equation": "O–H* + HfCl₄ → O–HfCl₃* + HCl", "sort": "exchange of its Cl with the face's O–H", "lengths_at_its_top_Å": {"O–H, parting": 1.39, "H–Cl, forming": 1.43, "Hf–O, forming": 2.1}, "barrier_eV": {"r²SCAN+rVV10": 0.59, "rev-vdW-DF2": 0.57, "optB88-vdW": 0.59, "HSE06-D3(BJ)": 0.63, "ωB97M-V": 0.72, "spread": "0.15 eV (25%)"}, "top_eV": {"r²SCAN+rVV10": -0.73, "rev-vdW-DF2": -0.47, "optB88-vdW": -0.69, "HSE06-D3(BJ)": -0.73, "ωB97M-V": -0.72, "spread": "0.26 eV (36%)"}, "reaction_energy_with_the_by_product_in_the_gas_eV": {"r²SCAN+rVV10": -0.56, "rev-vdW-DF2": -0.43, "optB88-vdW": -0.59, "HSE06-D3(BJ)": -0.66, "ωB97M-V": -0.67, "spread": "0.24 eV (43%)"}, "desorption_barrier_of_the_by_product_eV": {"r²SCAN+rVV10": 0.5, "rev-vdW-DF2": 0.4, "optB88-vdW": 0.49, "HSE06-D3(BJ)": 0.43, "ωB97M-V": 0.49, "spread": "0.10 eV (20%)"}, "vibrations": "calculated", "log10_prefactor_per_second_at_250_C": 12.5}, "log10_rate_of_the_fastest_reaction_per_site_per_second": {"r²SCAN+rVV10": [4.2, 4.1, 4.0], "rev-vdW-DF2": [4.1, 3.7, 3.1], "optB88-vdW": [4.2, 4.1, 4.0], "HSE06-D3(BJ)": [4.2, 4.1, 4.0], "ωB97M-V": [4.1, 4.1, 4.0], "spread": [0.1, 0.4, 0.9]}}}, "comparison": {"about": "These are calculated steps on ideal slabs, and no forecast of whether or where a film grows, even where the methods agree. A rule that we built on such steps called 22 of 50 published cases of selective deposition rightly (44%), where always saying “no selectivity” gets 25. What follows comes from the same states as the rates above. The precursor's uptake is how often an empty site gains it for at least a second. Where the bound molecule stays that long, every collision is assumed to count, less any that a calculated saddle before that state turns back. Otherwise it's the collisions times the chance of its likeliest reaction that leaves its central atom there. It has a range where a product can fall back or carry that atom off, or where the whole molecule, if it ignored its neighbours, would fill most sites but leaves within a second, as the further step that uses that state up takes a second or no time. Where r²SCAN+rVV10 has a by-product leave within that second, its calculated exit is the further step, and gives no range.", "log10_of_the_precursor's_uptake_on_Cu(111)_over_that_on_SiO₂": {"r²SCAN+rVV10": ["-3.0 to 0.0", "-5.5 to 0.0", "-7.1 to 0.0"], "rev-vdW-DF2": ["-8.7 to 0.1", "-9.8 to 0.4", "-10.1 to 0.9"], "optB88-vdW": ["-8.1 to 0.0", "-9.6 to 0.0", "-10.5 to 0.0"], "spread": [5.7, 4.3, 3.4]}, "at_250_C": "By r²SCAN+rVV10, on Cu(111) the precursor is taken up by reacting (HfCl₄ → HfCl₃* + Cl*), at about 10^-1 s⁻¹, or at about 10^4 s⁻¹ if that product, which can fall back, is used up at once. On SiO₂ the precursor is taken up by reacting (O–H* + HfCl₄ → O–HfCl₃* + HCl), at about 10^4 s⁻¹. Its calculated uptake is left undecided between the two by all 3 methods."}, "run_times": {"about": "Measured hours of all the calculations that this pair draws on, most of which other records share. A card is a GPU.", "programs": ["dft", "dft", "PET-MAD-S 1.6.0", "simple-dftd3 1.7"], "r²SCAN+rVV10": {"core_hours": 77.55}, "rev-vdW-DF2": {"core_hours": 9.85}, "optB88-vdW": {"core_hours": 9.42}, "HSE06-D3(BJ)": {"core_hours": 0.09, "card_hours": 0.02}, "ωB97M-V": {"core_hours": 0.2, "card_hours": 0.05}, "searches, and other runs": {"core_hours": 43.95, "card_hours": 0.03}}}